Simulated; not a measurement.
{"formula": "Fe2RuGa", "space_group": "P4/mmm", "property": "orbital make-up of the electronic states", "method": {"name": "r²SCAN, with Löwdin's projections of the states", "program": "our DFT code", "known_error": "In our tests on 61 crystals, our DFT code and VASP agreed within 0.05 eV on a centre and 1 point on a share nine times in ten, but another choice of orbitals often changes a share by 10 to 60% of itself, and typically moves a centre by 0.1 eV, or by 0.3 for an early metal's d and 0.7 for a metal's p."}, "notes": ["Our DFT code projects the states on free atoms' orbitals, made orthogonal by Löwdin's method, and our own script averages over energy, so counts and shares are approximate.", "A shell's centre is the mean energy of the middle 80% of its filled states, over all its element's atoms, and its marks are the means around their 10% and 90% points. Its count includes its share of the bonds, so a formally empty shell has one too.", "Energies are from the Fermi level, and states are counted down to −12 eV, or −17 for Ga 4s and Ga 4p. A shell may have gaps between its marks, so its centre is a mean and needn't be a level. Weight in a distant band can pull a mark far out, and the centre too.", "Densities of states are of both spins, and are converged to about 5%, except beside narrow peaks and in dips. Those at the Fermi level are averaged over about 0.1 eV, so beside a steep edge they take in its tail.", "The rest of the states lies in shells that aren't named, such as most elements' outer s, or in no orbital, as between the atoms. Most metals' empty p shells aren't projected on, so their neighbours' counts and shares take in part of that weight.", "The remaining notes are on the crystal's structure and ground state.", "r²SCAN puts the magnetic metals Cr, Fe and Co too low in energy beside many of their compounds, so one that has been made can seem unstable, most of all where that element is among its competing phases.", "r²SCAN can give a metal moments that are too large, or that the real one lacks, and can choose the wrong order."], "caution": "The crystal's structure or ground state is in some doubt; see the notes after the results.", "values": {"filled_shells": {"Fe 3d": {"electrons_per_atom": 6.6, "centre_eV": -2.9, "lower_mark_eV": -4.8, "upper_mark_eV": -0.8}, "Ru 4d": {"electrons_per_atom": 7.5, "centre_eV": -2.6, "lower_mark_eV": -5.0, "upper_mark_eV": -0.7}, "Ga 4s": {"electrons_per_atom": 1.2, "centre_eV": -7.63, "lower_mark_eV": -9.4, "upper_mark_eV": -2.9}, "Ga 4p": {"electrons_per_atom": 2.5, "centre_eV": -3.94, "lower_mark_eV": -6.6, "upper_mark_eV": -1.2}}, "states_at_the_fermi_level_per_eV_per_atom": 0.47, "mean_states_per_eV_per_atom_in_ranges_from_the_fermi_level": {"−1.5 to 0 eV": 0.89, "−0.3 to 0 eV": 0.51, "0 to 0.3 eV": 0.47, "0 to 1.5 eV": 0.67}, "shares_at_the_fermi_level_percent": {"Ru 4d": 41, "Fe 3d": 40, "Ga 4p": 8, "Ga 4s": 3, "the rest": 8}, "states_at_the_fermi_level_per_eV_per_atom_of_its_element": {"Fe 3d": 0.37, "Ru 4d": 0.77, "Ga 4s": 0.053, "Ga 4p": 0.15}}, "structure": {"cell": {"a": 3.646, "c": 3.917}, "sites": [["Fe", "2e", 0, 0.5, 0.5], ["Ru", "1a", 0, 0, 0], ["Ga", "1c", 0.5, 0.5, 0]], "relaxed_in": "r²SCAN", "starting_structure": "a calculated one from the Alexandria database"}, "ground_state": {"method": "r²SCAN", "program": "our DFT code", "energy_above_hull_meV_per_atom": 46, "magnetic_order": "ferromagnetic"}, "notes_on_the_results": {"notes": ["Within 1.5 eV of the Fermi level the density of states, per eV and atom and averaged over about 0.1 eV, is highest (1.55) at −0.85 eV. It stays above half of that from −1.23 to −0.53 eV. Within 1.5 eV of the Fermi level it is lowest (0.42) at +0.30 eV.", "The remaining notes are on the crystal's structure and ground state.", "The ground state leaves out spin–orbit coupling, which is strong on Ru, and can change or remove the moments, and with them the order and any gap."]}, "run_times": {"this_property": ["Our DFT code, r²SCAN single point with density of states (4 atoms, 900 k-points, 5,508-point k-mesh for the density of states, spin-polarised): 84 s on 4 vCPUs (Intel Xeon)."]}}